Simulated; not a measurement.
{"material": "amorphous SiO₂/largely crystalline HfO₂ with an oxide layer of 50% Ba and 50% Tl, at 10.9×10¹⁴ cations/cm²", "family": "thinner and thicker dipole layers between amorphous silica and largely crystalline hafnia", "design": {"dopant": "Tl", "codopant": "Ba", "share": 50, "cations": 12}, "added_cations_1e14_per_cm2": {"Ba": 5.44, "Tl": 5.44}, "method": "Learned potentials made this structure. NEP89 quenched the two films, and PET-MAD relaxed them, and then, with every mass set to 25 u, melted the middle of the stack at 5000 K, held it at 3200 K for 4.5 ps, cooled it to 1400 K in 9 ps and then to 100 K, and relaxed it. r²SCAN at 500 eV (PAW, Γ point, dipole correction) then relaxed it for up to 12 steps, towards 0.12 eV/Å. Atoms tagged 0 stayed where the potentials put them, and those tagged 2 moved as one body. The undoped stacks' and crystalline oxides' values were calculated beforehand in the DFT code, with the same PAW files. A threshold shift is the vacuum step of a blank, which is the same stack with a layer of HfO₂, less this stack's. The blank's layer has as many cations as this one. What HSE06 adds to the blank is taken from a blank with eight. No cell was tested for whether bonds still join the silica to the hafnia.", "check_against_measurements": "At this dose the method failed its check. With La, Al and Y, mean shifts from the blank were 0.37 V off, where predicting no shift gives 0.29, though the three came out in the measured order. From the stack with no layer, which wasn't the check's zero, they were 0.20 V off. The measured values were interpolated or scaled from other doses, and the other elements and quantities are unchecked at this one. No measured shift was compared for Ba. No measured shift was compared for Tl.", "limits": "There is no silicon channel, gate metal or fixed charge, and the layer was put at the interface by hand. The potentials have no explicit long-range electrostatics. PET-MAD's energies favour large dipoles more than r²SCAN's do, so it probably exaggerates differences between layers. The slab's free faces can set its gap. The melt's height is fixed by an assumed volume for each oxide, which the added thickness mostly repeats.", "note": "This is one small glass. Its step scatters from glass to glass by 0.6 to 1.2 V, depending on the layer, so only the mean of many is a prediction. A state's shares are as the DFT code divides it among the atoms, and another division would give other shares.", "zero_of_the_shifts": "The blank only adds HfO₂ to HfO₂, which should shift nothing, yet its vacuum step lies 0.41 ± 0.05 V from that of the stack with no layer, for an unknown cause. So the zero of these shifts is unsure by about that much, and those from the blank were mostly more negative than the measured ones.", "threshold_shift_of_all_cells_V": {"mean": -1.543, "standard_error": 0.081, "cells": 124, "mean_from_the_stack_with_no_layer": -1.138}, "r2SCAN": {"vacuum_step_hafnia_less_silica_eV": -0.129, "slab_gap_eV": 2.833, "highest_filled_state_shares": {"O": 0.57, "Si": 0.0, "Hf": 0.02, "Ba": 0.03, "Tl": 0.38}, "lowest_empty_state_shares": {"O": 0.32, "Si": 0.01, "Hf": 0.01, "Ba": 0.12, "Tl": 0.54}, "threshold_shift_V": -1.816, "largest_force_left_eV_per_angstrom": 0.093, "dopants": {"Ba": {"effective_coordination_number": 4.8, "oxygen_bond_angstrom": 2.661, "share_of_its_oxygens_on_Si": 0.58, "share_of_its_oxygens_on_Hf": 0.42}, "Tl": {"effective_coordination_number": 2.48, "oxygen_bond_angstrom": 2.387, "share_of_its_oxygens_on_Si": 0.18, "share_of_its_oxygens_on_Hf": 0.82}}, "Si_O_Si_bridges": 44, "oxygens_on_one_Si": 8, "O_O_bonds": 0}, "structure_from_the_learned_potentials": {"cell_angstrom": [10.5, 10.5, 31.0], "elements": "O O O O O Si Si O O O O O O O Si O O Si O O O Si Si Si Si O O Si O O O Si O Si O O O O O O O Si O O O Si O Si O O Si Si O O Si O Si O O Si Si O O O Si O Si O O Si O Si Hf Hf Hf Hf Hf O O O O Hf O O Hf O Hf Hf Hf O O O O Hf O Hf O O O O O O O O O O O O O O O Hf Hf O Hf O Hf O O O Hf O Hf O O O O Hf O Hf O Hf Hf Hf O O O O O O O O O Hf Ba Ba O Tl Tl O O Ba O Ba O Tl O Tl Tl O Ba Tl O O Ba", "tags": "111011110011111000011110100010110000011011011000010000010010110001100001212121212122212122111222111222212211211212212212111122111111212212212211111111111111111111111", "positions_angstrom": [[3.452, 8.528, 13.479], [2.614, 8.453, 10.849], [2.126, 4.432, 10.157], [6.349, 4.383, 5.87], [6.845, 8.973, 9.341], [3.753, 8.784, 11.956], [1.841, 3.808, 11.648], [5.121, 7.911, 11.544], [3.03, 7.819, 6.222], [0.044, 4.913, 8.601], [10.292, 0.192, 10.197], [8.11, 3.978, 12.023], [9.036, 9.455, 12.121], [5.885, 5.372, 11.709], [3.194, 1.138, 10.902], [4.617, 9.996, 6.391], [5.6, 1.878, 5.876], [1.66, 4.864, 8.657], [2.139, 3.711, 7.625], [2.385, 4.684, 12.836], [7.669, 7.346, 11.61], [6.515, 3.847, 11.699], [2.481, 9.231, 9.425], [7.954, 4.515, 6.134], [6.268, 6.833, 11.001], [3.749, 8.804, 8.571], [10.024, 2.492, 7.556], [2.183, 3.877, 6.004], [6.455, 3.063, 10.22], [4.959, 3.397, 7.95], [0.884, 0.158, 12.758], [9.308, 3.031, 11.477], [3.728, 3.622, 5.574], [8.817, 10.15, 6.27], [9.662, 0.844, 5.539], [1.021, 2.878, 5.408], [1.15, 9.013, 8.569], [5.573, 4.395, 15.235], [6.331, 6.46, 9.439], [2.187, 6.271, 8.062], [0.213, 3.68, 11.89], [5.929, 2.909, 14.64], [5.723, 0.973, 8.349], [9.554, 8.267, 9.87], [4.02, 10.474, 11.795], [6.803, 7.678, 8.421], [1.872, 5.429, 5.595], [10.202, 9.527, 9.053], [5.679, 7.827, 7.252], [2.455, 0.325, 9.749], [5.149, 3.364, 6.322], [10.038, 2.383, 5.928], [9.385, 9.998, 7.772], [8.171, 4.303, 7.75], [5.798, 0.552, 6.767], [4.28, 2.051, 10.189], [9.48, 3.697, 8.498], [8.848, 3.365, 5.388], [9.124, 1.521, 12.051], [4.233, 8.568, 7.057], [9.206, 7.93, 11.426], [9.166, 2.985, 9.886], [7.244, 10.468, 6.387], [8.555, 5.945, 5.618], [9.135, 7.288, 6.337], [2.37, 2.229, 11.756], [5.394, 2.414, 9.118], [8.223, 7.359, 7.696], [0.26, 7.228, 6.515], [1.817, 6.752, 6.55], [8.934, 8.699, 5.536], [10.121, 0.185, 11.845], [0.902, 1.354, 25.176], [5.147, 4.859, 21.532], [3.497, 3.105, 24.091], [10.423, 8.36, 21.421], [8.745, 6.605, 24.067], [3.72, 3.102, 21.955], [2.38, 4.853, 23.795], [6.246, 6.585, 21.734], [7.625, 4.856, 23.783], [2.478, 3.134, 20.123], [4.868, 3.109, 25.564], [7.31, 10.099, 25.601], [6.162, 1.353, 25.187], [9.061, 1.456, 19.893], [3.498, 6.606, 24.088], [7.673, 3.092, 20.187], [8.743, 10.104, 24.067], [2.054, 3.102, 25.612], [6.258, 3.107, 21.687], [8.986, 6.603, 21.876], [1.223, 4.879, 19.816], [6.162, 4.854, 25.184], [10.112, 3.104, 25.543], [0.906, 4.852, 25.178], [1.282, 1.331, 19.806], [6.452, 4.897, 19.98], [0.989, 6.586, 21.647], [4.907, 1.361, 23.605], [4.907, 8.355, 23.604], [7.311, 6.605, 25.598], [2.053, 6.605, 25.604], [4.008, 10.092, 21.861], [7.626, 8.354, 23.78], [10.154, 1.358, 23.586], [3.87, 8.303, 19.885], [8.996, 3.1, 21.943], [10.155, 8.358, 23.588], [7.016, 2.945, 18.294], [2.711, 3.174, 18.079], [6.164, 8.352, 25.182], [7.672, 6.618, 20.162], [7.31, 3.106, 25.6], [0.906, 8.356, 25.175], [3.708, 6.639, 21.919], [3.495, 10.108, 24.087], [4.866, 10.108, 25.559], [3.822, 1.442, 19.964], [2.052, 10.105, 25.608], [2.523, 10.085, 20.079], [2.77, 6.474, 18.091], [5.021, 1.478, 21.539], [6.642, 8.62, 20.344], [10.113, 6.606, 25.542], [4.866, 6.606, 25.564], [1.002, 3.11, 21.603], [5.06, 8.231, 21.494], [1.078, 10.132, 21.645], [2.446, 6.612, 20.15], [8.96, 4.773, 19.894], [10.335, 4.843, 21.413], [8.743, 3.105, 24.068], [10.391, 1.366, 21.432], [2.379, 1.357, 23.793], [10.154, 4.853, 23.59], [1.348, 8.375, 19.889], [2.381, 8.358, 23.794], [4.905, 4.859, 23.605], [9.002, 10.09, 21.848], [10.11, 10.11, 25.541], [7.626, 1.354, 23.789], [7.408, 6.557, 18.147], [7.991, 10.107, 19.863], [5.365, 1.051, 17.759], [4.973, 4.948, 17.847], [6.508, 0.93, 20.329], [8.607, 0.528, 15.571], [1.155, 1.406, 17.475], [7.453, 2.577, 15.077], [4.866, 1.771, 15.076], [6.796, 0.05, 11.017], [2.774, 10.221, 18.049], [2.758, 0.426, 14.407], [3.764, 4.844, 20.08], [8.978, 8.091, 17.261], [9.14, 8.288, 19.809], [10.258, 5.589, 13.783], [1.209, 4.937, 17.388], [5.817, 3.022, 12.896], [4.142, 5.972, 13.846], [3.864, 8.317, 17.28], [10.281, 7.021, 12.107], [7.719, 10.133, 17.901], [8.293, 4.428, 16.826]]}, "structure_after_r2SCAN": {"cell_angstrom": [10.5, 10.5, 31.0], "elements": "O O O O O Si Si O O O O O O O Si O O Si O O O Si Si Si Si O O Si O O O Si O Si O O O O O O O Si O O O Si O Si O O Si Si O O Si O Si O O Si Si O O O Si O Si O O Si O Si Hf Hf Hf Hf Hf O O O O Hf O O Hf O Hf Hf Hf O O O O Hf O Hf O O O O O O O O O O O O O O O Hf Hf O Hf O Hf O O O Hf O Hf O O O O Hf O Hf O Hf Hf Hf O O O O O O O O O Hf Ba Ba O Tl Tl O O Ba O Ba O Tl O Tl Tl O Ba Tl O O Ba", "tags": "111011110011111000011110100010110000011011011000010000010010110001100001212121212122212122111222111222212211211212212212111122111111212212212211111111111111111111111", "positions_angstrom": [[3.398, 8.405, 13.448], [2.595, 8.41, 10.823], [2.137, 4.43, 10.145], [6.349, 4.383, 5.87], [6.835, 8.968, 9.346], [3.722, 8.718, 11.944], [1.856, 3.811, 11.647], [5.102, 7.851, 11.54], [3.03, 7.819, 6.222], [0.044, 4.913, 8.601], [10.282, 0.203, 10.166], [8.102, 3.933, 12.034], [9.038, 9.447, 12.087], [5.909, 5.325, 11.687], [3.206, 1.108, 10.943], [4.617, 9.996, 6.391], [5.6, 1.878, 5.876], [1.66, 4.864, 8.657], [2.139, 3.711, 7.625], [2.4, 4.707, 12.819], [7.66, 7.341, 11.594], [6.527, 3.794, 11.637], [2.48, 9.232, 9.428], [7.954, 4.515, 6.134], [6.266, 6.802, 10.991], [3.749, 8.804, 8.571], [10.024, 2.492, 7.556], [2.183, 3.877, 6.004], [6.491, 3.09, 10.133], [4.959, 3.397, 7.95], [0.925, 0.1, 12.66], [9.327, 3.023, 11.484], [3.728, 3.622, 5.574], [8.817, 10.15, 6.27], [9.662, 0.844, 5.539], [1.021, 2.878, 5.408], [1.15, 9.013, 8.569], [5.6, 4.098, 15.031], [6.338, 6.447, 9.422], [2.187, 6.271, 8.062], [0.229, 3.681, 11.884], [5.845, 2.604, 14.407], [5.723, 0.973, 8.349], [9.552, 8.263, 9.851], [3.99, 10.404, 11.815], [6.803, 7.678, 8.421], [1.872, 5.429, 5.595], [10.202, 9.527, 9.053], [5.679, 7.827, 7.252], [2.468, 0.32, 9.765], [5.149, 3.364, 6.322], [10.038, 2.383, 5.928], [9.385, 9.998, 7.772], [8.171, 4.303, 7.75], [5.798, 0.552, 6.767], [4.345, 1.973, 10.225], [9.48, 3.697, 8.498], [8.848, 3.365, 5.388], [9.158, 1.51, 12.042], [4.233, 8.568, 7.057], [9.202, 7.922, 11.406], [9.183, 2.994, 9.889], [7.244, 10.468, 6.387], [8.555, 5.945, 5.618], [9.135, 7.288, 6.337], [2.389, 2.243, 11.735], [5.396, 2.402, 9.116], [8.223, 7.359, 7.696], [0.26, 7.228, 6.515], [1.817, 6.752, 6.55], [8.934, 8.699, 5.536], [10.124, 0.17, 11.808], [0.536, 0.784, 24.843], [4.787, 4.29, 21.207], [3.13, 2.534, 23.758], [10.087, 7.791, 21.098], [8.378, 6.034, 23.735], [3.358, 2.527, 21.615], [2.014, 4.283, 23.463], [5.876, 6.023, 21.417], [7.259, 4.285, 23.45], [2.13, 2.565, 19.803], [4.501, 2.538, 25.232], [6.943, 9.528, 25.268], [5.795, 0.782, 24.854], [8.727, 0.885, 19.558], [3.131, 6.036, 23.756], [7.326, 2.532, 19.875], [8.376, 9.534, 23.734], [1.687, 2.532, 25.279], [5.891, 2.537, 21.348], [8.627, 6.027, 21.538], [0.876, 4.311, 19.485], [5.796, 4.284, 24.852], [9.745, 2.534, 25.21], [0.54, 4.281, 24.845], [0.938, 0.757, 19.516], [6.119, 4.341, 19.676], [0.636, 6.018, 21.31], [4.54, 0.79, 23.273], [4.541, 7.784, 23.271], [6.944, 6.034, 25.266], [1.686, 6.034, 25.272], [3.636, 9.523, 21.517], [7.26, 7.783, 23.447], [9.787, 0.787, 23.253], [3.533, 7.742, 19.526], [8.635, 2.531, 21.606], [9.788, 7.788, 23.255], [6.666, 2.387, 17.977], [2.34, 2.564, 17.744], [5.797, 7.781, 24.85], [7.306, 6.077, 19.868], [6.944, 2.535, 25.268], [0.539, 7.785, 24.843], [3.344, 6.077, 21.572], [3.129, 9.537, 23.755], [4.5, 9.537, 25.227], [3.488, 0.876, 19.615], [1.685, 9.535, 25.276], [2.173, 9.515, 19.756], [2.434, 5.891, 17.75], [4.66, 0.907, 21.21], [6.3, 8.059, 20.055], [9.746, 6.035, 25.209], [4.5, 6.036, 25.231], [0.645, 2.547, 21.272], [4.69, 7.663, 21.171], [0.735, 9.556, 21.319], [2.088, 6.037, 19.813], [8.622, 4.192, 19.542], [9.978, 4.276, 21.078], [8.377, 2.535, 23.735], [10.035, 0.799, 21.12], [2.012, 0.786, 23.46], [9.788, 4.282, 23.257], [1.005, 7.807, 19.552], [2.015, 7.788, 23.462], [4.538, 4.289, 23.272], [8.652, 9.528, 21.516], [9.744, 9.54, 25.209], [7.259, 0.783, 23.457], [7.061, 6.043, 17.846], [7.652, 9.54, 19.569], [5.098, 0.491, 17.479], [4.667, 4.363, 17.548], [6.165, 0.35, 20.019], [8.326, -0.013, 15.368], [0.619, 0.827, 17.257], [7.339, 2.13, 14.785], [4.713, 1.527, 14.817], [6.752, 0.04, 11.112], [2.385, 9.681, 17.693], [2.594, 0.185, 14.496], [3.417, 4.269, 19.743], [8.686, 7.534, 16.995], [8.802, 7.727, 19.486], [10.342, 5.628, 13.814], [0.919, 4.321, 17.047], [5.776, 2.841, 12.691], [4.228, 5.906, 13.846], [3.519, 7.773, 17.015], [10.273, 7.01, 12.081], [7.387, 9.568, 17.601], [8.043, 3.937, 16.602]]}, "run_times": ["melt and quench of 2 cells with the learned potential PET-MAD, 64 runs (165 atoms): 3,746 to 5,618 s each on 4 vCPUs (AMD EPYC).", "r²SCAN relaxation, 124 runs (165 atoms): 135 to 843 s each on 16 vCPUs (AMD EPYC, Intel Xeon).", "HSE06 single point, 4 runs (165 atoms): 507 to 550 s each on 16 vCPUs (AMD EPYC)."]}